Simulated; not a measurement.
{"property": "capture of carriers at a defect's level", "host": "zinc-blende GaAs", "formula": "GaAs", "space_group": "F-43m", "defect": "As on a site of Ga next to C on a site of As", "symbol": "As_Ga–C_As", "level": "(0/-1)", "series": ["Capture at the levels of As_Ga–C_As in zinc-blende GaAs", "Capture at the (0/-1) level of As_Ga in zinc-blende GaAs, alone and with a neighbouring defect", "Capture at the (0/-1) level of C_As in zinc-blende GaAs, alone and with a neighbouring defect"], "method": "Every value is calculated by DFT, and not measured, in our plane-wave PAW DFT code. Each is under its method's name: the screened hybrid HSE06; DD-r²SCAN, which is r²SCAN with a share of 1/ε∞ = 0.086 of unscreened exact exchange; the middle-range hybrid HISS; or plain r²SCAN, whose gap is too narrow. The cell has 216 sites, on r²SCAN's lattice, with one mean-value k-point and smooth cutoffs centred on 390 eV (HSE06, DD-r²SCAN, HISS and r²SCAN). The defect's runs and the band edges take large frozen cores for As. Each charge's start came from a search of many sites, shapes and spins in r²SCAN and HSE06, on an earlier build. HSE06 relaxed those starts. To find two states that a downhill path joins, one charge's structure is then given the other charge and relaxed. Each method relaxed both states at those spins, and followed each along the line through the minima, with closed shells kept unpolarised. Lower electronic states were searched for at both minima's structures, and not at the other points. The points take a looser SCF tolerance than the default, which moved a test's energy by under 0.2 meV. Where the carrier leaves its orbital on the defect, the difference of the two curves is extended as a straight line. Levels have Kumagai and Oba's correction (Phys. Rev. B 89, 195205), and count from that method's own band edges. The ions beyond the cell are added, as a second vibration that a point charge displaces, to the relaxation energies, Huang–Rhys factors, light, barriers and cross-sections. Cross-sections follow Alkauskas, Yan and Van de Walle (Phys. Rev. B 90, 075202), on each method's anharmonic curves. All take HSE06's electron–phonon coupling with the bands within 26 meV of the edge, uncorrected for the cell's charge, and a point charge's Sommerfeld factor at HSE06's harmonic mean mass. That analysis is by our own code. There is no spin–orbit coupling, dispersion term, vibrational entropy or narrowing of the gap by vibrations.", "lab_check": {"result": "This kind missed most of the marks that were set before it was compared with measurements. Only its levels passed. The figures are HSE06's, mostly for Si, Ge and GaN, and no gate oxide or silicon nitride was checked.", "levels": "Passed in HSE06 and DD-r²SCAN, and missed in the other two. 55 of 57 were found, and missed by 0.13 eV on average (10% of the gap), and by up to 0.67. DD-r²SCAN's missed by 0.13, HISS's by 0.18 and r²SCAN's by 0.28. Differences within a host missed by 0.14 eV, which is 90% of their mean size, though those over 0.2 eV had the right sign in 93% of pairs. The only three in oxides (Ga₂O₃ and ZnO) were all about 0.4 eV too shallow (34 to 71% of their depth). HSE06's gaps of GaN and AlN are 8% too narrow, and the other hybrids' 5 to 16% too wide. Oxides' gaps may be further off.", "relaxation_energies": "Missed. 20 were too large by 0.17 eV on average (53% of the measured mean), as an offset and not a factor, and the other hybrids' were larger still. In GaN about 0.07 eV of that comes from how the measured ones are defined. Changes within a host were good to 28%, and those over 0.1 eV had the right sign in 96% of pairs. Ten phonon energies were 37% too low, largely as they leave out the ions beyond the cell.", "light": "Missed. All 16 energies were too low, by 0.45 eV on average (17%; DD-r²SCAN's missed by 12% and HISS's by 11%) and by up to 1.3 in ZnO, though changes over 0.2 eV within a host all had the right sign. Ten widths in GaN were within 11% on average, but their order was unreliable.", "cross_sections": "Missed badly. 30 of 44 got a value. The 16 that release under three times their relaxation energy were off by a median factor of 10, and by up to 10⁵. The other 14 were off by a median factor of about 6,000, and by up to 10¹⁰ or more, nearly all too low, as were all 7 at attractive centres.", "barriers": "Missed. The cross-sections' own had a value for only 11, which missed by 0.02 eV on average, or as much as their size. Of the 16 classical barriers on the curves, 8 were under 0.1 eV, and the rest were 0.12 to 2.3 eV. So a high barrier or a small cross-section here doesn't show that the real capture is slow."}, "known_error": "A random sample, of 69 levels of 25 defects, was repeated in HSE06 in a cell about twice as large, at one k-point. In gaps over 2 eV the levels moved by 0.3% of the gap on average, the relaxation energies by 1.5% of their mean and the barriers by 5% of theirs. In narrower gaps those were 1.3%, 7% and 27%, the last mostly in a few cases. Cross-sections typically moved under twofold, but at worst by over 10⁵ (in Ge). By the later, fuller set of those repeats, about one in nine distances between the minima, and one in seven Huang–Rhys factors, moved by 10% or more. Searching 26 crossings in all coordinates changed their barriers by about 20% of their mean, and lowered 5 by over 0.1 eV. In a small cell, VASP's HSE06 repeated 172 sums of the two relaxation energies to 0.3% of their mean in the wider gaps, and to 0.5% in the narrower. In one more it ended in another electronic state, and was 55% higher. A barrier that rests on an extended curve is rough. Searching 61 defects again, with three times the random moves, found a lower state at 7 of their 183 stable charges (4%).", "definitions": "Q is the mass-weighted distance along the straight line from the higher charge's minimum (x = 0) to the lower's (x = 1). A charge's relaxation energy is its energy at the other's structure above its own minimum. Its phonon energy is from the cell's curvature along Q about that minimum, and its Huang–Rhys factor counts the phonons in its relaxation. A barrier on the curves is the least classical energy at which the two states meet, with the carrier at its band's edge. Tunnelling or a crossing off the line can make a real activation energy far lower, and a repulsive centre's field adds to it. Marcus's is (released − λ)²/4λ, for the mean relaxation energy λ, where the two are within twofold. A capture is inverted if it releases more than the final charge's relaxation energy. Light's energies are vertical ones, between the level and that band's edge. They're given where they lie in the gap and both charges keep the carrier on the defect, and don't show that it glows. A width is at half height, for a Gaussian. It takes one vibration along the line for all those in the cell, and so is narrower than they would give wherever soft and stiff ones both take part. A cross-section is for direct capture by many phonons alone, into one final structure, and is the coefficient over √(3kT/m), with the density-of-states mass. It leaves out capture through excited or hydrogen-like states, other vibrations, Auger capture and light, so a real one can be far larger. The carrier is taken to be in its band, though many oxides trap holes by themselves. A host's atom between the sites, with an empty site beside it, has sometimes just swung aside by about 1 Å, with its bonds whole. A small v is a vacancy.", "notes_with_values_in_HSE06_unless_they_name_another_method": ["Some of these results are doubtful; see the notes after them."], "band_gap_eV": {"HSE06": 1.35, "DD-r²SCAN": 1.35, "HISS": 1.72, "r²SCAN": 0.96}, "level_above_valence_band_eV": {"HSE06": 1.02, "DD-r²SCAN": 1.0, "HISS": 1.24, "r²SCAN": 0.76}, "distance_between_the_minima_u½Å": {"HSE06": 2.41, "DD-r²SCAN": 2.23, "HISS": 2.37, "r²SCAN": 2.16}, "longest_move_of_an_atom_Å": {"HSE06": 0.13, "DD-r²SCAN": 0.12, "HISS": 0.13, "r²SCAN": 0.12}, "part_of_each_relaxation_energy_from_ions_beyond_the_cell_eV": 0.01, "states": [{"charge": 0, "net_spin_μB": 1, "structure_in_HSE06": "One As lies 0.42 Å from a 4-fold site of Ga, with 1 C at 2.04 Å and 3 As at 2.58 to 2.62 Å. One C lies on a 4-fold site of As, with 1 As at 2.04 Å and 3 Ga at 2.07 to 2.09 Å. Those two atoms are 2.04 Å apart.", "relaxation_energy_eV": {"HSE06": 0.17, "DD-r²SCAN": 0.16, "HISS": 0.19, "r²SCAN": 0.14}, "phonon_energy_meV": {"HSE06": 15, "DD-r²SCAN": 16, "HISS": 16, "r²SCAN": 15}, "Huang_Rhys_factor": {"HSE06": 11.0, "DD-r²SCAN": 9.8, "HISS": 11.0, "r²SCAN": 9.0}}, {"charge": -1, "net_spin_μB": 0, "structure_in_HSE06": "One As lies 0.55 Å from a 4-fold site of Ga, with 1 C at 2.05 Å, 3 As at 2.62 to 2.71 Å and 3 Ga at 3.24 to 3.33 Å. One C lies on a 4-fold site of As, with 3 Ga at 2.04 to 2.07 Å and 1 As at 2.05 Å. Those two atoms are 2.05 Å apart.", "relaxation_energy_eV": {"HSE06": 0.15, "DD-r²SCAN": 0.15, "HISS": 0.17, "r²SCAN": 0.13}, "phonon_energy_meV": {"HSE06": 14, "DD-r²SCAN": 15, "HISS": 15, "r²SCAN": 15}, "Huang_Rhys_factor": {"HSE06": 10.0, "DD-r²SCAN": 9.2, "HISS": 11.0, "r²SCAN": 8.4}}], "electron_capture": {"reaction": "As_Ga–C_As(0) + e⁻ → As_Ga–C_As(-1)", "centre": "neutral", "energy_released_eV": {"HSE06": 0.33, "DD-r²SCAN": 0.35, "HISS": 0.48, "r²SCAN": 0.19}, "barrier_on_the_curves_eV": {"HSE06": 0.06, "DD-r²SCAN": 0.09, "HISS": 0.19, "r²SCAN": 0.01}, "Marcus's_barrier_eV": {"HSE06": 0.04, "DD-r²SCAN": 0.06, "HISS": 0.13, "r²SCAN": 0.01}, "emitted_light_eV": {"HSE06": 0.17, "DD-r²SCAN": 0.21, "HISS": 0.31, "r²SCAN": 0.06}, "its_width_at_0_K_eV": {"HSE06": 0.11, "DD-r²SCAN": 0.11, "HISS": 0.12}, "absorbed_light_that_frees_the_carrier_eV": {"HSE06": 0.5, "DD-r²SCAN": 0.51, "HISS": 0.67, "r²SCAN": 0.34}, "direct_multiphonon_cross_section_at_300_K_cm²": {"HSE06": 1.1e-14, "DD-r²SCAN": 4.1e-15, "HISS": 2.6e-16, "r²SCAN": 3.3e-14}, "its_range_among_the_hybrids_in_decades": 1.6, "in_HSE06": {"coupling_eV_per_u½Å": 0.035, "coupling_taken_at": "As_Ga–C_As(-1)", "Sommerfeld_factor_at_300_K": 1.0, "coefficient_at_300_K_cm³_per_s": 5.1e-07, "cross_section_cm²": {"150 K": 4.8e-15, "450 K": 1.4e-14}, "its_activation_energy_near_300_K_eV": 0.02}}, "hole_capture": {"reaction": "As_Ga–C_As(-1) + h⁺ → As_Ga–C_As(0)", "centre": "attractive", "energy_released_eV": {"HSE06": 1.02, "DD-r²SCAN": 1.0, "HISS": 1.24, "r²SCAN": 0.76}, "barrier_rests_on_an_extended_curve_in": "HSE06 and DD-r²SCAN", "barrier_on_the_curves_eV": {"HSE06": 1.01, "DD-r²SCAN": 1.05, "HISS": 1.6, "r²SCAN": 0.62}, "Marcus's_barrier_eV": {"HSE06": 1.14, "DD-r²SCAN": 1.16, "HISS": 1.56, "r²SCAN": 0.71}, "emitted_light_eV": {"HSE06": 0.85, "DD-r²SCAN": 0.84, "HISS": 1.05, "r²SCAN": 0.62}, "its_width_at_0_K_eV": {"HSE06": 0.13, "DD-r²SCAN": 0.13, "HISS": 0.14, "r²SCAN": 0.12}, "absorbed_light_that_frees_the_carrier_eV": {"HSE06": 1.18, "DD-r²SCAN": 1.14, "HISS": 1.41, "r²SCAN": 0.9}, "doubts_on_the_cross_section": "In HSE06 the capture releases over three times its relaxation energy, where one vibration gives far too little, and other routes usually take over. An attractive centre often captures much faster through its hydrogen-like states.", "direct_multiphonon_cross_section_at_300_K_cm²": {"HSE06": "under 1e-24", "DD-r²SCAN": "under 1e-24", "HISS": "under 1e-24", "r²SCAN": 2.5e-22}, "in_HSE06": {"coupling_eV_per_u½Å": 0.0037, "coupling_taken_at": "As_Ga–C_As(0)", "Sommerfeld_factor_at_300_K": 4.5}}, "agreement_between_methods": {"the_level_lies": {"in the gap's upper half": "HSE06, DD-r²SCAN, HISS and r²SCAN"}, "the_lower_barrier_on_the_curves_is": {"the electron's": "HSE06, DD-r²SCAN, HISS and r²SCAN"}, "the_electron's_capture_is": {"inverted": "HSE06, DD-r²SCAN, HISS and r²SCAN"}, "the_hole's_capture_is": {"inverted": "HSE06, DD-r²SCAN, HISS and r²SCAN"}, "range_of_λ_among_the_hybrids_as_percent_of_its_mean": 16}, "atoms_in_HSE06": {"orbital_that_takes_the_carrier": "By Löwdin's projections at x = 0.5 and one k-point, which can make like atoms differ, it has 15% on As4 (mostly p), 15% on As3 (mostly p), 15% on As1 (mostly s), 11% on C1 (mostly p) and 8% on As2 (mostly p), and 12% on the half of the atoms that is furthest from the defect.", "bonds_and_near_distances_that_change_most_Å_from_0_to_-1": ["As4–As1 2.617 → 2.708", "As3–As1 2.616 → 2.704", "Ga5–As4 2.483 → 2.434", "Ga4–As3 2.483 → 2.436", "As1–As2 2.581 → 2.625", "Ga1–C1 2.071 → 2.036"], "columns": "atom | place at x = 0, in Å from the defect's middle | move to x = 1, in Å | moments at x = 0 and 1, in μB | Bader charges likewise", "nearest_atoms": ["As1 | -0.58 0.58 0.60 | 0.09 -0.09 -0.04 | 0.09 0.00 | 0.43 0.51", "C1 | 0.58 -0.58 -0.60 | 0.06 -0.05 -0.10 | 0.11 0.00 | -1.35 -1.43", "Ga1 | 1.79 0.62 -1.79 | 0.03 -0.03 -0.04 | 0.01 0.00 | 0.97 0.98", "Ga2 | -0.62 -1.78 -1.79 | 0.03 -0.03 -0.04 | 0.01 0.00 | 0.97 0.98", "Ga3 | 1.78 -1.78 0.61 | 0.01 -0.01 -0.05 | 0.01 0.00 | 0.97 0.97", "As2 | -2.19 2.20 -0.60 | 0.03 -0.03 0.03 | 0.10 0.00 | -0.62 -0.66", "As3 | 0.62 2.24 2.23 | -0.01 0.06 0.02 | 0.16 0.00 | -0.62 -0.70", "As4 | -2.25 -0.62 2.23 | -0.06 0.01 0.02 | 0.16 0.00 | -0.62 -0.70", "Ga4 | -0.84 3.65 3.65 | 0.03 0.02 0.02 | 0.02 0.00 | 0.81 0.81", "Ga5 | -3.65 0.84 3.65 | -0.02 -0.03 0.02 | 0.02 0.00 | 0.81 0.81"]}, "curves_in_HSE06": {"columns": "x | Q in u½Å | the cell's energy in eV above its own minimum, of As_Ga–C_As(0) | of As_Ga–C_As(-1). Brackets mark a point that the curve leaves out, as one charge's electrons are changing their state there or before it, and a dash one that wasn't obtained.", "points": ["-4.17 | -10.07 | 2.586 | (3.372)", "-3.05 | -7.35 | 1.397 | (2.101)", "-1.99 | -4.79 | 0.597 | 1.170", "-0.95 | -2.29 | 0.137 | 0.514", "0.00 | 0.00 | 0.000 | 0.140", "0.25 | 0.60 | 0.010 | 0.079", "0.50 | 1.21 | 0.039 | 0.036", "0.75 | 1.81 | 0.088 | 0.009", "1.00 | 2.41 | 0.157 | 0.000", "1.99 | 4.80 | 0.623 | 0.146", "2.99 | 7.22 | 1.406 | 0.608", "4.00 | 9.67 | (2.419) | 1.400", "5.08 | 12.26 | – | 2.592"]}, "host_crystal": {"primitive_cell_Å": ["2.8340 -2.8341 0.0000", "-2.8340 0.0000 -2.8340", "2.8340 2.8341 0.0000"], "supercell_matrix": [[3, 6, 3], [3, 0, 3], [3, 0, -3]], "nearest_image_Å": 17, "means_over_directions_in_r²SCAN": {"optical_permittivity": 11.67, "static_permittivity": 13.6, "mean_longitudinal_optical_phonon_meV": 36}, "masses_of_one_band_and_valley_in_HSE06": {"electron": {"density_of_states": 0.061, "harmonic_mean": 0.061}, "hole": {"density_of_states": 0.58, "harmonic_mean": 0.13}}}, "notes_on_the_results": {"notes_with_values_in_HSE06_unless_they_name_another_method": ["In this host bonds that should be equal can come out slightly unequal. "]}, "run_times": ["HSE06 relaxation and search for lower electronic states in our DFT code, 3 runs (216 atoms): 35 to 56 s each on one H100.", "HSE06 in our DFT code: both charges' relaxations, the points of both curves, and the searches for lower electronic states (216 atoms): 328 s on one H100.", "HSE06 relaxation of the perfect supercell, and band edges in the primitive cell, in our DFT code (216 atoms): 14 s on one H200.", "HSE06 electron–phonon couplings with the band edges in our DFT code (216 atoms): 292 s on one H100.", "DD-r²SCAN in our DFT code: both charges' relaxations, the points of both curves, and the searches for lower electronic states (216 atoms): 401 s on one H100.", "DD-r²SCAN relaxation of the perfect supercell, and band edges in the primitive cell, in our DFT code (216 atoms): 16 s on one H200.", "HISS in our DFT code: both charges' relaxations, the points of both curves, and the searches for lower electronic states (216 atoms): 465 s on one H100.", "HISS relaxation of the perfect supercell, and band edges in the primitive cell, in our DFT code (216 atoms): 31 s on one H200.", "r²SCAN in our DFT code: both charges' relaxations, the points of both curves, and the searches for lower electronic states (216 atoms): 2,417 s on 32 vCPUs (AMD EPYC 9755).", "r²SCAN relaxation of the perfect supercell, and band edges in the primitive cell, in our DFT code (216 atoms): 43 s on 32 vCPUs (Intel Xeon)."]}